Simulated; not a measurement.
{"material": "amorphous As₂₀Ge₁₅Se₄₅Te₂₀", "nominal_atomic_percent": {"As": 20.0, "Ge": 15.0, "Se": 45.0, "Te": 20.0}, "how_its_cells_were_made": "A learned potential (a NEP) cooled 6 melts of about 100 atoms (starting temperature 1200 K) at 0.7 K/ps, under 0.3 GPa, and another, PET-MAD, annealed them. VASP, in r²SCAN+rVV10 without spin, then relaxed each glass's atoms and volume at 0 K. The melts were cooled under a load, which was chosen to bring six trial glasses near their measured densities. So fast a quench leaves more disorder than a real glass has, and the composition may really crystallise or unmix.", "cell": "Number 5 of 6. One cell's values scatter about the glass's.", "atoms_in_the_cell": {"As": 20, "Ge": 15, "Se": 45, "Te": 20}, "structure": {"method": "A learned potential's quench, last relaxed in r²SCAN+rVV10 by our DFT code.", "cubic_cell_side_angstrom": 14.512, "positions_angstrom": {"As": [[9.06, 7.62, 2.78], [10.21, 13.46, 11.03], [0.93, 1.25, 12.64], [13.31, 7.23, 6.91], [8.89, 5.4, 13.73], [1.37, 4.2, 8.59], [3.71, 10.19, 12.95], [3.09, 1.02, 4.28], [11.57, 10.68, 12.05], [0.6, 6.87, 10.52], [10.02, 1.59, 13.22], [2.93, 13.37, 14.14], [11.79, 4.2, 3.47], [4.9, 0.17, 5.87], [13.5, 8.59, 13.29], [2.26, 4.78, 2.75], [7.03, 12.77, 3.85], [9.99, 13.82, 2.48], [0.58, 10.29, 12.15], [13.57, 9.98, 8.67]], "Ge": [[10.29, 6.32, 7.71], [1.74, 7.4, 5.19], [0.05, 13.73, 2.77], [5.76, 11.6, 12.74], [6.85, 8.26, 14.08], [4.35, 1.63, 7.77], [12.4, 11.24, 2.32], [7.05, 7.3, 8.35], [2.81, 10.22, 7.01], [5.19, 3.03, 1.95], [5.86, 10.73, 9.04], [6.27, 9.82, 5.57], [13.18, 2.19, 0.4], [4.07, 0.03, 10.98], [0.83, 1.84, 8.9]], "Se": [[2.56, 0.22, 8.63], [9.29, 13.16, 4.7], [9.61, 11.13, 10.86], [0.12, 5.7, 5.55], [12.38, 8.82, 2.55], [5.28, 13.8, 13.58], [0.28, 1.46, 2.04], [11.22, 7.23, 5.71], [14.31, 12.05, 1.08], [7.33, 11.17, 7.23], [0.33, 6.7, 12.88], [10.34, 11.72, 1.32], [0.49, 6.1, 1.69], [2.13, 13.31, 3.94], [6.6, 12.33, 10.61], [3.36, 11.17, 0.61], [7.01, 2.38, 0.54], [10.65, 8.11, 1.03], [1.68, 9.05, 10.45], [6.57, 7.51, 5.98], [12.1, 0.39, 13.78], [11.05, 2.1, 4.48], [2.61, 7.88, 7.37], [0.15, 3.38, 13.51], [4.54, 8.02, 13.5], [11.43, 3.61, 1.17], [12.41, 5.9, 8.74], [13.55, 11.54, 10.63], [2.21, 12.93, 11.91], [4.06, 10.46, 4.99], [9.24, 8.07, 8.89], [5.61, 8.52, 9.8], [5.98, 1.77, 9.41], [11.81, 8.39, 11.55], [7.21, 10.36, 3.47], [7.01, 7.01, 1.6], [3.78, 4.62, 0.87], [3.49, 6.54, 3.83], [8.21, 7.27, 12.41], [3.66, 11.51, 8.78], [7.63, 13.74, 1.75], [13.95, 1.14, 10.65], [4.31, 0.83, 2.21], [8.73, 14.11, 12.82], [3.06, 2.08, 12.0]], "Te": [[8.66, 4.35, 7.11], [6.68, 4.78, 9.01], [0.43, 11.29, 6.84], [14.3, 1.41, 6.53], [12.59, 12.98, 4.31], [9.3, 5.0, 3.38], [10.12, 2.58, 10.76], [6.95, 1.57, 5.08], [2.55, 5.15, 10.7], [5.72, 3.92, 4.36], [9.04, 14.26, 8.83], [0.75, 9.49, 3.85], [11.38, 10.9, 7.5], [1.56, 8.37, 1.4], [11.55, 13.69, 7.8], [11.8, 2.64, 6.85], [10.94, 4.83, 12.06], [3.23, 3.82, 6.84], [6.89, 3.89, 13.02], [7.58, 10.69, 14.3]]}}, "density": {"method": "The volume that VASP's r²SCAN+rVV10 gave after the learned potential's quench.", "known_error": "It was about 4% under the measured density in 32 chalcogenide glasses and films.", "g_per_cm3": 4.72}, "thermal_conductivity": {"method": "Calculated by the harmonic theory of Allen and Feldman, in r²SCAN+rVV10 without spin, by our plane-wave PAW DFT code. That relaxed the cell's atoms again at its volume, to 0.003 eV/Å, and found its force constants by perturbation theory, at 300 eV and Γ. They were interpolated to 4×4×4 wavevectors, with the long-ranged forces of the Born charges. A mode's diffusivity sums its couplings to the others by the heat flux, and we gave that sum's delta function a Gaussian's standard deviation of 0.36 meV, which is four spacings of the lower half of the modes. The modes have Bose–Einstein statistics, and the structure is frozen at every temperature. Anharmonicity, the long free paths of sound waves, any electrons' heat and a film's interfaces are left out.", "known_error": "It usually reads low, and it failed its check on changes. For about 35 chalcogenide glasses and films at room temperature, it gave a median of about 0.75 of the measured value, and 0.6 to 1.15 for eight in ten. Most bulk selenides read about 0.7, as did Ge₂Sb₂Te₅, the best-measured film, while one laboratory's films and two Te-rich glasses mostly read high. It followed the changes among bulk Ge–Ga–Se glasses, but among like tellurides it did worse than assuming none. Other temperatures are unchecked, and many such glasses soften or crystallise below 600 K.", "at_300_k_w_per_m_k": 0.139, "along_x_y_and_z_at_300_k_w_per_m_k": [0.152, 0.141, 0.125], "by_temperature_w_per_m_k": {"100 K": 0.128, "150 K": 0.134, "200 K": 0.137, "250 K": 0.138, "300 K": 0.139, "400 K": 0.14, "500 K": 0.14, "600 K": 0.141}}, "dielectric_response": {"method": "Perturbation theory in r²SCAN+rVV10 by our DFT code, on one shifted k-point, with the ions' part from the harmonic modes at Γ. One soft mode can dominate that part in a cell.", "known_error": "These weren't checked against measurements, and defect levels in a quenched cell's gap can inflate them. In 99 chalcogenide cells the electronic constant was a median 6% above that of a method in VASP, and the static one 9%.", "electronic_dielectric_constant": 9.19, "static_dielectric_constant": 13.9, "mean_born_charges_e": {"As": 1.39, "Ge": 2.52, "Se": -1.34, "Te": -0.26}}, "run_times": ["r²SCAN+rVV10 relaxation, perturbation theory with a field and Allen–Feldman sums in our DFT code (100 atoms): 1,074 s on 16 vCPUs (AMD EPYC)."]}